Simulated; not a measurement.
{"subject": "GaAlAs₂ with C on 6.25% of the Al sites (6.8×10²⁰ cm⁻³)", "series": ["Dopants on 6.25% of the Al sites of GaAlAs₂ (6.8×10²⁰ cm⁻³)", "C on Al in GaAlAs₂"], "host": {"name": "GaAlAs₂", "space_group": "P-4m2", "conventional_vectors_ang": {"a": [0.0, -4.014, 0.0], "b": [4.014, 0.0, 0.0], "c": [0.0, 0.0, 5.669]}, "about": "Its lattice was relaxed beforehand in our DFT code, with r²SCAN. It's an ordered model of an alloy whose real crystals are usually disordered.", "conduction_edge_at": "R", "valence_edge_at": "Γ"}, "cell": {"about": "One neutral dopant in a periodic cell with the undoped lattice, so the dopants form an ordered array, all of them substitutional, with no pairs, clusters or compensating defects. It doesn't show whether so much can be dissolved, or how much of it would be active in a real sample. In particular, one neutral dopant can't form a negative DX centre by taking another's electron.", "formula": "Ga16Al15As32C", "nearest_dopants_apart_ang": 11.4, "vectors_ang": [[8.028, 8.028, 0.0], [-8.028, 8.028, 0.0], [0.0, 8.028, 11.338]]}, "structure": {"method": "r²SCAN in VASP 6.6.1 (our patched build), on a k-mesh of 3×3×3, through Γ, with our own optimiser. PBEsol first relaxed 6 starts with no symmetry in a cell of 64 atoms: the dopant on its site, with its neighbours moved out or in, with a bond broken in either of two ways, and shaken. r²SCAN then relaxed the lowest few there, each with the symmetry that it nearly had, and the best once more with no symmetry and a bond stretched. A form with less symmetry is taken only if it's lower by about 0.03 eV. In r²SCAN, a dopant whose valence differs from the replaced atom's began with a moment, and unless one is given lost it, or was lower without it. A hybrid's own relaxation, which wasn't run, might trap a carrier that this leaves free.", "site": "Al site, beside 4 As", "point_group": "-42m", "keeps_the_site's_symmetry": true, "dopant's_move_ang": 0.0, "bonds_ang": ["As 2.172", "As 2.172", "As 2.172", "As 2.172"], "the_replaced_atom's_bonds_ang": ["As 2.454", "As 2.454", "As 2.454", "As 2.454"], "atoms_near_the_dopant_ang": ["C 0.000 0.000 0.000", "As -1.775 0.000 -1.251", "As 0.000 -1.775 1.251", "As 0.000 1.775 1.251", "As 1.775 0.000 -1.251", "Ga -1.953 -1.979 -2.778", "Ga -1.979 1.953 2.778", "Ga 1.979 -1.953 2.778", "Ga -1.953 1.979 -2.778", "Ga 1.953 -1.979 -2.778", "Ga 1.979 1.953 2.778", "Ga 1.953 1.979 -2.778", "Ga -1.979 -1.953 2.778", "Al 0.000 3.936 -0.016", "Al 3.936 0.000 0.016", "Al -3.936 0.000 0.016", "Al 0.000 -3.936 -0.016"]}, "lattice_strain": {"method": "r²SCAN in VASP 6.6.1 (our patched build): the doped cell's stress, less the undoped cell's and corrected for the plane waves' cutoff and the forces left on its atoms, over the host's stiffness. This is the strain that would free the cell, to first order, averaged over the dopant's orientations. It includes the free carriers' own effect. The bands below are at the undoped lattice, and the gap's further change is the undoped host's under this strain, in r²SCAN.", "known_error": "Against measured lattices, for 17 dopants in Si, Ge, diamond, GaAs, GaSb and two oxides, the median error in the strain over the dopants' density was 0.25 Å³, or 9%, with every sign right, which passed our check. In those oxides, Nb's in SrTiO₃ was 1% too large, and Sn's in In₂O₃ 37% too small. It has no layered host.", "mean_linear_strain_percent": -0.44, "by_axis_percent": {"across c": -0.438, "along c": -0.444}, "linear_strain_over_the_dopants'_density_ang3": -6.44, "gap's_further_change_eV": 0.043}, "bands": {"method": "Each method is a self-consistent run in VASP 6.6.1 (our patched build) on the structure above, with a Gaussian smearing of 0.08 eV and no spin–orbit coupling. Our own script unfolds its orbitals by projecting them on the host's Bloch states. A doped cell's band edge is where most of the weight of the host's edge state has gone, so the dopant's own states may lie in the gap beyond it. Where the dopant splits degenerate states, an edge or valley is the mean of those that fold onto one k-point of the cell. Changes are from the same cell with no dopant, and an edge's own shift is against the mean potential at the cores of the host's atoms beyond the dopant's neighbours. A share on an atom is that of the weight within all the atoms' spheres. Carriers count as free where over half of their orbital (or 35%, if that gives a whole number of them) lies on the host's few states nearest the edge, or nearly all on its nearest dozen, and the edge itself holds some. Two filled orbitals that share one such state evenly count as one. The plane waves reach 430 eV, with the PAW files Al_GW, As_GW, C_GW and Ga_d_GW. Levels are from the doped cell's valence edge, and their ranges are over the k-points that were run. The dopant's own are the states with over a quarter of their weight on it, within the energies that were looked at.", "known_error": "Which of a dopant's carriers are bound, and its own levels, weren't checked against measurements, and one dopant in a cell can't be a mixture of charge states. Mo on 6.25% of In₂O₃'s In sites has no free electrons here in HSE06, though measured Mo-doped films have 2 to 5×10²⁰ cm⁻³. In our tests on F in ZnO and Al in Si, a cutoff of 620 eV with finer grids moved the meta-GGAs' change of gap, Fermi level and mass by at most 1%. For Al in 54 atoms of Si, a finer k-mesh moved HSE06's by 3%, 1% and under 1%. The array's shape matters. For 147 dopants in two shapes of cell, scaled to one concentration, r²SCAN's change of gap differed by a median of 0.012 eV (28% of it), and for one in ten by over 0.04 eV, or more than its own size. ", "r²SCAN, a meta-GGA": {"k_mesh": "5×5×5, through Γ", "spin": "It was started with a moment, and the array's moments are all parallel. An edge's level is the two spins' mean.", "outcome": "It gives no free carriers to the host's bands. The Fermi level lies in a partly filled band of the dopant's own making.", "moment_bohr_magnetons": {"cell": 0.79, "in_the_dopant's_sphere": 0.12, "in_its_neighbours'": 0.16}, "undoped_gap_eV": 1.448, "gap_change_eV": -0.06, "conduction_edge": {"shift_eV": -0.053, "weight_kept_percent": 92, "on_the_dopant_percent": 1.6, "minority_spin_over_majority_eV": 0.02}, "valence_edge": {"shift_eV": 0.006, "weight_kept_percent": 97, "on_the_dopant_percent": 0.7, "minority_spin_over_majority_eV": 0.013}, "next_valleys": [{"band": "conduction", "at": "Γ", "from_the_edge_when_undoped_eV": 0.074, "change_eV": 0.201}, {"band": "conduction", "at": "0.94 of the way from Γ to M", "from_the_edge_when_undoped_eV": 0.304, "change_eV": 0.044}], "conduction_band_at_the_level_that_one_electron_for_each_dopant_would_reach": {"slope_over_the_undoped_band's": 0.9, "at_each_pair_of_k_points": [0.83, 0.9, 0.93], "with_only_the_seven_nearest_put_down_to_the_array": 0.88, "with_the_array's_own_slowing": 0.88, "weight_kept_percent": 81, "on_the_dopant_percent": 5.0, "mostly_in_its_shell": "p", "on_the_replaced_atom_when_undoped_percent": 0.9}, "impurity_bands_in_the_gap": [{"spin": "majority", "mean_eV": 1.07, "range_eV": [0.71, 1.18], "filled_percent": 89, "on_the_dopant_percent": 21, "on_its_neighbours_percent": 36, "can_hold_electrons": 1}, {"spin": "minority", "mean_eV": 1.3, "range_eV": [0.9, 1.41], "filled_percent": 11, "on_the_dopant_percent": 20, "on_its_neighbours_percent": 34, "can_hold_electrons": 1}], "energies_looked_at_eV": [-1.2, 4.2]}, "TASK, a meta-GGA made for band gaps": {"k_mesh": "5×5×5, through Γ", "spin": "It was started with a moment, and the array's moments are all parallel. An edge's level is the two spins' mean.", "outcome": "It gives no free carriers.", "moment_bohr_magnetons": {"cell": 0.96, "in_the_dopant's_sphere": 0.16, "in_its_neighbours'": 0.2}, "undoped_gap_eV": 1.996, "gap_change_eV": -0.082, "conduction_edge": {"shift_eV": -0.065, "weight_kept_percent": 91, "on_the_dopant_percent": 2.0, "minority_spin_over_majority_eV": 0.036}, "valence_edge": {"shift_eV": 0.017, "weight_kept_percent": 98, "on_the_dopant_percent": 0.6, "minority_spin_over_majority_eV": 0.022}, "gap_between_the_cell's_filled_and_empty_bands_at_the_k_points_run_eV": -0.029, "next_valleys": [{"band": "conduction", "at": "Γ", "from_the_edge_when_undoped_eV": 0.16, "change_eV": 0.171}, {"band": "conduction", "at": "0.94 of the way from Γ to M", "from_the_edge_when_undoped_eV": 0.352, "change_eV": 0.046}], "conduction_band_at_the_level_that_one_electron_for_each_dopant_would_reach": {"slope_over_the_undoped_band's": 0.9, "at_each_pair_of_k_points": [0.8, 0.89, 0.93, 0.91], "with_only_the_seven_nearest_put_down_to_the_array": 0.88, "with_the_array's_own_slowing": 0.86, "weight_kept_percent": 78, "on_the_dopant_percent": 5.8, "mostly_in_its_shell": "p", "on_the_replaced_atom_when_undoped_percent": 0.7}, "impurity_bands_in_the_gap": [{"spin": "majority", "mean_eV": 1.32, "range_eV": [1.07, 1.42], "filled_percent": 98, "on_the_dopant_percent": 22, "on_its_neighbours_percent": 40, "can_hold_electrons": 1}, {"spin": "minority", "mean_eV": 1.67, "range_eV": [1.39, 1.76], "filled_percent": 2, "on_the_dopant_percent": 22, "on_its_neighbours_percent": 38, "can_hold_electrons": 1}], "energies_looked_at_eV": [-1.2, 4.9], "notes": ["The cell's own gap is negative, as its filled and empty bands overlap."]}, "LAK, a meta-GGA made for gaps and bonding": {"k_mesh": "5×5×5, through Γ", "spin": "It was started with a moment, and the array's moments are all parallel. An edge's level is the two spins' mean.", "outcome": "It gives no free carriers.", "moment_bohr_magnetons": {"cell": 0.96, "in_the_dopant's_sphere": 0.13, "in_its_neighbours'": 0.21}, "undoped_gap_eV": 1.811, "gap_change_eV": -0.068, "conduction_edge": {"shift_eV": -0.059, "weight_kept_percent": 90, "on_the_dopant_percent": 1.9, "minority_spin_over_majority_eV": 0.026}, "valence_edge": {"shift_eV": 0.009, "weight_kept_percent": 97, "on_the_dopant_percent": 0.7, "minority_spin_over_majority_eV": 0.019}, "gap_between_the_cell's_filled_and_empty_bands_at_the_k_points_run_eV": -0.064, "next_valleys": [{"band": "conduction", "at": "Γ", "from_the_edge_when_undoped_eV": 0.143, "change_eV": 0.15}, {"band": "conduction", "at": "0.94 of the way from Γ to M", "from_the_edge_when_undoped_eV": 0.248, "change_eV": 0.05}], "conduction_band_at_the_level_that_one_electron_for_each_dopant_would_reach": {"slope_over_the_undoped_band's": 0.88, "at_each_pair_of_k_points": [0.82, 0.89, 0.91], "with_only_the_seven_nearest_put_down_to_the_array": 0.86, "with_the_array's_own_slowing": 0.86, "weight_kept_percent": 79, "on_the_dopant_percent": 5.6, "mostly_in_its_shell": "p", "on_the_replaced_atom_when_undoped_percent": 1.0}, "impurity_bands_in_the_gap": [{"spin": "majority", "mean_eV": 1.21, "range_eV": [0.91, 1.31], "filled_percent": 98, "on_the_dopant_percent": 21, "on_its_neighbours_percent": 39, "can_hold_electrons": 1}, {"spin": "minority", "mean_eV": 1.59, "range_eV": [1.25, 1.7], "filled_percent": 2, "on_the_dopant_percent": 20, "on_its_neighbours_percent": 35, "can_hold_electrons": 1}], "energies_looked_at_eV": [-1.2, 4.4], "notes": ["The cell's own gap is negative, as its filled and empty bands overlap."]}, "no_result": {"HSE06": "It wasn't run in this cell."}, "agreement": "The methods agree on the number of free carriers. At the undoped lattice the gap narrows in r²SCAN, TASK and LAK."}, "run_times": ["PBEsol relaxation of a doped cell in VASP, 6 runs (64 atoms): 181 to 638 s each on 8 vCPUs (AMD EPYC).", "r²SCAN relaxation of a doped cell in VASP, 2 runs (64 atoms): 1,744 to 5,736 s each on 32 vCPUs (AMD EPYC, Intel Xeon).", "r²SCAN stress of the doped cell in VASP (64 atoms): 5,386 s on 32 vCPUs (AMD EPYC).", "r²SCAN stress of the undoped cell in VASP (64 atoms): 1,414 s on 32 vCPUs (AMD EPYC).", "r²SCAN bands of the doped cell in VASP (64 atoms): 2,784 s on 32 vCPUs (Intel Xeon).", "r²SCAN bands of the undoped cell in VASP (64 atoms): 1,501 s on 32 vCPUs (AMD EPYC).", "TASK bands of the doped cell in VASP (64 atoms): 1,495 s on 32 vCPUs (AMD EPYC).", "TASK bands of the undoped cell in VASP (64 atoms): 2,260 s on 32 vCPUs (Intel Xeon).", "LAK bands of the doped cell in VASP (64 atoms): 2,817 s on 32 vCPUs (AMD EPYC).", "LAK bands of the undoped cell in VASP (64 atoms): 807 s on 32 vCPUs (AMD EPYC)."]}